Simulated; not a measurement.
{"formula": "K3FeF6", "space_group": "Fm-3m", "property": "dielectric response", "method": {"name": "r²SCAN+U (U = 2.5 eV on Fe) finite displacements for the vibrations and the Born charges, by forces and Berry phases, and HSE06 perturbation theory for the electronic permittivity, at 0 K, in its magnetic order and averaged over that order's domains", "program": "dft", "known_error": "In our tests of this method on magnetic insulators in which HSE06 gave a value, most of them with a U, the electronic permittivity was typically 5% from the measured one (12 crystals, whose mean errors reached 10%), and the static one typically 7% (15, many measured at room temperature, whose mean errors reached 21%)."}, "notes": ["Perturbation theory here doesn't take r²SCAN with spin, so the electronic permittivity is HSE06's, on the same structure.", "The indices and the reflectance, at normal incidence, hold well below the gap and above the vibrations, and the polarisability is by Clausius and Mossotti's relation.", "Tensors have x along a and y in the plane of a and b, and a Born tensor is that of the atom at its site's listed position, with a row for each direction of the field. An element's sites are numbered in the structure's order.", "The listed frequencies are harmonic, at Γ and transverse, with each degenerate set given once, and a negative one is imaginary. Stability away from Γ wasn't calculated.", "The remaining notes are on the crystal's structure and ground state.", "In our tests on five chlorides and bromides, the gap in r²SCAN with a U was up to 1.5 eV too narrow. We have tested no fluoride, whose gap may be several eV too narrow.", "r²SCAN+U can choose the wrong magnetic order, or give one to a crystal that really has none."], "caution": "Some of these results are doubtful; see the notes after them.", "structure": {"cell": {"a": 8.787}, "sites": [["K", "4a", 0, 0, 0], ["K", "8c", 0.25, 0.25, 0.25], ["Fe", "4b", 0.5, 0.5, 0.5], ["F", "24e", 0.28, 0, 0]], "relaxed_in": "r²SCAN+U (U = 2.5 eV on Fe)", "starting_structure": "a calculated one from the Materials Cloud three-dimensional crystals database, as copied in the data set Massive Atomic Diversity"}, "values": {"static_permittivity": null, "electronic_permittivity": 1.99, "ionic_permittivity": null, "refractive_index": 1.41, "principal_refractive_indices": [1.411, 1.411, 1.411], "birefringence": 0.0, "reflectance_below_the_gap": 0.029, "electronic_polarisability_Å3_per_formula_unit": 10.1, "static_permittivity_tensor": null, "electronic_permittivity_tensor": [[1.99, 0, 0], [0, 1.99, 0], [0, 0, 1.99]], "born_charges_e": [{"site": "K1", "mean": 1.24}, {"site": "K2", "mean": 1.18}, {"site": "Fe", "mean": 3.08}, {"site": "F", "mean": -1.11, "tensor": [[-1.7, 0, 0], [0, -0.82, 0], [0, 0, -0.82]]}], "infrared_active_frequencies_cm-1": [14, 183, 280, 494], "permittivity_that_each_adds": null, "other_optical_frequencies_cm-1": [-97, 49, 107, 235, 415, 553], "highest_polar_longitudinal_frequency_cm-1": 567}, "measured": ["Measured on K3FeF6 (phase not stated): refractive index 1.416 (at 589 nm)."], "ground_state": {"method": "r²SCAN+U", "program": "dft", "energy_above_hull_meV_per_atom": 34, "magnetic_order": "antiferromagnetic", "kind_of_order_is_decided_in_this_method": false}, "notes_on_the_results": {"notes": ["The static permittivity is too unsure to count as a result. A vibration at Γ is imaginary, at 97i cm⁻¹, so in r²SCAN+U the crystal would distort, unless zero-point motion or heat holds it. The ions' response holds only at a minimum. Moving the atoms along the vibration at 97i cm⁻¹ would lower the space group to I4/m, R-3 or C2/m, or further, depending on how its components are combined. As calculated, the static permittivity would be 229.", "The lowest optical vibration's kinetic energy is 100% F, and the highest one's 100% F.", "The structure's symmetry forbids piezoelectricity.", "For comparison, the crystal was relaxed again and calculated wholly in PBEsol, with a U of 3.5 eV on Fe. Its volume there is 0.2% larger. Its gap on the k-mesh is then 3.25 eV. That gives a mean electronic permittivity of 2.16 and no firm static one, with the lowest vibration at 96i cm⁻¹. That relaxation, and any run in PBEsol with phonons or Berry phases, count in this record's times, but not in its values.", "The remaining notes are on the crystal's structure and ground state.", "The crystal lies 34 meV per atom above another structure of this formula, one built by analogy with a form of Na₃FeF₆, in space group P2_1/c.", "The magnetic order is undecided, since the lowest states are too close to rank with confidence.", "The gap depends on the order: in r²SCAN+U and on the same k-points, another state, with a net moment of 5.0 μB per formula unit, has a gap that is 0.13 eV narrower."]}, "run_times": {"this_property": ["r²SCAN+U finite-difference Γ-point phonons with their ground state (20 atoms, 32 k-points, spin-polarised): 63 s on 16 vCPUs (AMD EPYC).", "r²SCAN+U single point with Berry-phase polarisation (20 atoms, 4×4×4 k-mesh, spin-polarised): 15 s on 4 vCPUs (AMD EPYC).", "r²SCAN+U single point with Berry-phase polarisation, 8 runs (20 atoms, 4×4×4 k-mesh, spin-polarised): 15 to 22 s each on 16 vCPUs (AMD EPYC), summing to 2.6 min.", "HSE06 single point (20 atoms, 16 k-points, spin-polarised): 24 s on 16 vCPUs (AMD EPYC).", "HSE06 DFPT permittivity and Born charges with their ground state (20 atoms, 16 k-points, further k-points of its own for the field's response, spin-polarised): 2.1 min on 32 vCPUs (AMD EPYC).", "PBEsol+U single point, 2 runs (20 atoms, spin-polarised): 9 s (32 k-points) and 17 s (108 k-points) on 4 vCPUs (AMD EPYC).", "PBEsol+U relaxation (20 atoms, 32 k-points, spin-polarised, 5 steps): 9 s on 16 vCPUs (AMD EPYC).", "PBEsol+U single point with band energies, 2 runs (20 atoms, 108 k-points, spin-polarised): 15 s (bands at 34 k-points) and 16 s (bands at 40 k-points) on 16 vCPUs (AMD EPYC).", "PBEsol+U DFPT Γ-point phonons, permittivity and Born charges with their ground state (20 atoms, 32 k-points, further k-points of its own for the field's response, spin-polarised): 65 s on 16 vCPUs (AMD EPYC).", "Together these used 2.7 vCPU-hours."]}}